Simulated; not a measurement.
{"formula": "Ba2Sr2As2O", "space_group": "I4/mmm", "property": "lattice thermal conductivity", "of": {"temperature_K": 300}, "method": {"name": "the phonons' Boltzmann equation with three-phonon, four-phonon and isotope scattering, and wave-like tunnelling between branches, on forces from r²SCAN+rVV10", "program": "The DFT code, phono3py 4.13 and FourPhonon 1.3, with our own scripts for the force constants", "known_error": "In our test of r²SCAN near 300 K on 7 crystals with such strongly damped phonons, it was typically a factor of 1.4 from the measured value, and mostly too low."}, "notes": ["The crystal is taken as perfectly ordered, and any mixing of its elements on one kind of site, as in a solid solution, would usually lower the conductivity, and greatly if their masses differ widely.", "The conductivity is a mean over directions, for the perfect lattice as it is at 0 K, whether or not that survives to this temperature.", "The force constants were fitted to the forces in 98 randomly displaced supercells, with Born charges found by perturbation theory with r²SCAN.", "The strongest bonds set the cubic forces' share, which says little of a loosely held atom.", "The carriers' medians are weighted by the heat that each mode carries, and that of the free path needn't be the product of the other two. These medians follow whichever modes still carry the heat, so more scattering can raise them.", "Branches are counted from the lowest at each wavevector.", "The phonons' mesh has 2,250 wavevectors, and a listed mode's share of the heat is that of all its equivalent wavevectors together. The modes nearest Γ also stand for the longer waves that the mesh misses, so their shares, and those of the lowest frequencies, depend on the mesh.", "Tunnelling between branches is in the conductivity, and is left out of the shares of the heat and of the medians.", "Wavevectors q are in the reciprocal axes of the conventional cell."], "caution": "Some of these results are doubtful; see the notes after them.", "values": {"conductivity_W_per_m_K": 1.8, "conductivity_by_axis_W_per_m_K": {"a": 2.0, "b": 2.0, "c": 1.4}, "isotopically_pure_conductivity_W_per_m_K": 1.8, "conductivity_in_100_nm_grains_W_per_m_K": 1.3, "conductivity_by_axis_within_one_100_nm_grain_W_per_m_K": {"a": 1.5, "b": 1.5, "c": 0.86}, "frequency_below_which_heat_is_carried_in_100_nm_grains_cm-1": {"50%": 53, "90%": 215}, "percent_of_heat_by_the_lowest_three_branches_in_100_nm_grains": 52, "lattice_thermal_diffusivity_mm2_per_s": 1.3, "isochoric_heat_capacity_MJ_per_m3_K": 1.35, "heat_carriers": {"median_free_path_nm": 28, "median_speed_km_per_s": 2.2, "median_lifetime_ps": 10.0, "percent_of_heat_capacity_that_carries_half_the_heat": 0.69}, "frequency_below_which_heat_is_carried_cm-1": {"50%": 36, "90%": 184}, "percent_of_heat_by_frequency_cm-1": {"0 to 50": 63, "50 to 100": 16, "100 to 150": 8, "150 to 200": 4, "200 to 250": 3, "250 to 300": 0, "300 to 350": 1, "over 350": 5}, "percent_of_heat_by_branch": {"1": 27, "2": 19, "3": 20, "4": 3, "5": 3, "6": 1, "7 to 21": 27}, "modes_that_carry_the_most_heat": [{"branch": 1, "at": "q = (1/15, 0, 0)", "equivalent_wavevectors": 4, "frequency_cm-1": 10, "speed_km_per_s": 2.2, "lifetime_ps": 210, "percent_of_heat": 4.9}, {"branch": 3, "at": "q = (1/15, 0, 0)", "equivalent_wavevectors": 4, "frequency_cm-1": 20, "speed_km_per_s": 4.4, "lifetime_ps": 54, "percent_of_heat": 4.6}, {"branch": 3, "at": "q = (1/15, 0, 1/5)", "equivalent_wavevectors": 8, "frequency_cm-1": 24, "speed_km_per_s": 4.1, "lifetime_ps": 28, "percent_of_heat": 3.4}, {"branch": 2, "at": "q = (0, 0, 1/5)", "equivalent_wavevectors": 2, "frequency_cm-1": 8, "speed_km_per_s": 2.1, "lifetime_ps": 420, "percent_of_heat": 3.3}, {"branch": 1, "at": "q = (0, 0, 1/5)", "equivalent_wavevectors": 2, "frequency_cm-1": 8, "speed_km_per_s": 2.1, "lifetime_ps": 420, "percent_of_heat": 3.3}, {"branch": 1, "at": "q = (1/15, 0, 1/5)", "equivalent_wavevectors": 8, "frequency_cm-1": 15, "speed_km_per_s": 2.5, "lifetime_ps": 48, "percent_of_heat": 2.2}, {"branch": 3, "at": "q = (1/15, 1/15, 1/5)", "equivalent_wavevectors": 8, "frequency_cm-1": 31, "speed_km_per_s": 4.0, "lifetime_ps": 17, "percent_of_heat": 1.7}, {"branch": 1, "at": "q = (1/15, 1/15, 0)", "equivalent_wavevectors": 4, "frequency_cm-1": 14, "speed_km_per_s": 2.2, "lifetime_ps": 90, "percent_of_heat": 1.7}], "heat_capacity_weighted_anharmonic_linewidth_percent_of_frequency": 4.7, "that_linewidth_without_four_phonon_scattering_percent": 2.9, "cubic_forces_at_classical_thermal_displacements_percent_of_harmonic": 17, "four_phonon_percent_of_heat_carrying_phonons_scattering": 14, "tunnelling_percent_of_conductivity": 9}, "structure": {"cell": {"a": 4.904, "c": 17.041}, "sites": [["Ba", "4e", 0, 0, 0.1717], ["Sr", "4c", 0, 0.5, 0], ["As", "4e", 0, 0, 0.3691], ["O", "2a", 0, 0, 0]], "relaxed_in": "r²SCAN+rVV10", "starting_structure": "a calculated one, made by putting other elements into a structure from the Materials Project or the Crystallography Open Database and relaxing it with the learned potential PET-OMat"}, "ground_state": {"method": "r²SCAN+rVV10", "program": "dft", "energy_above_hull_meV_per_atom": 0, "magnetic_order": "none"}, "notes_on_the_results": {"notes": ["The conductivity would be 23% higher without four-phonon scattering, and 3% lower in the relaxation-time approximation.", "Our own correction for the longest sound waves, which phono3py's mesh samples poorly, gives 11% of the conductivity.", "The grains' walls are taken to scatter every phonon. The conductivity in grains includes 0.15 W/(m K) of tunnelling, which was calculated again with the walls' scattering added to the modes' widths. The values by axis within one grain include tunnelling.", "Tunnelling isn't calculated again for the mean values without four-phonon scattering and with one isotope of each element, but is held at 0.15 W/(m K).", "By the fitted force constants, the lowest optical mode at Γ is 61 cm⁻¹, moving the atoms mostly perpendicular to c, with 53% of its kinetic energy on Ba, 31% on Sr and 15% on As; and the lowest mode of the waves that double the cell, at the zone-boundary point q = (0, 0, 1), is 32 cm⁻¹, moving the atoms mostly perpendicular to c, with 42% of its kinetic energy on Sr, 32% on As and 23% on Ba. Under 40 cm⁻¹ the fit can be off by tens of cm⁻¹, and can hide a weak instability. A mode can be low because its atoms are heavy, so these shares needn't show which atom is held most loosely.", "At 300 K its phonons are strongly damped. Heat then also shifts their frequencies, which is left out, and can change the value by a third or more.", "A separate calculation of its harmonic spectrum, by frozen waves, found no imaginary mode at its own wavevectors.", "The remaining notes are on the crystal's structure and ground state.", "At its size, the gap in r²SCAN+rVV10 is typically 20 to 40% too narrow, by our tests, and can be under half the real one."]}, "run_times": {"this_property": ["Drawing of randomly displaced supercells: 1 s on 4 vCPUs (AMD EPYC).", "r²SCAN+rVV10 single point, 86 runs: from 7 s (28 atoms, 2×2×2 k-mesh) to 26 s (35 atoms, 2×2×2 k-mesh) on 16 vCPUs, summing to 15 min.", "r²SCAN+rVV10 single point, 16 runs (21 atoms, 12 k-points): 17 to 24 s each on 4 vCPUs (AMD EPYC), summing to 5.5 min.", "r²SCAN DFPT permittivity and Born charges with their ground state (7 atoms, 147 k-points, 588-point k-mesh for the density and further k-points of its own for the field's response): 43 s on 16 vCPUs (AMD EPYC).", "phono3py and FourPhonon, phonon Boltzmann transport with three-phonon scattering and randomly sampled four-phonon processes, after a fit of force constants to given forces (7 atoms, 2,250 three-phonon q-points): 4.3 min on 16 vCPUs (AMD EPYC).", "Together these used 5.7 vCPU-hours."]}}